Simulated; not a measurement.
{"formula": "CaPtZnGa2", "space_group": "Imm2", "property": "orbital make-up of the electronic states", "method": {"name": "r²SCAN, with Löwdin's projections of the states", "program": "our DFT code", "known_error": "In our tests on 61 crystals, our DFT code and VASP agreed within 0.05 eV on a centre and 1 point on a share nine times in ten, but another choice of orbitals often changes a share by 10 to 60% of itself, and typically moves a centre by 0.1 eV, or by 0.3 for an early metal's d and 0.7 for a metal's p."}, "notes": ["Our DFT code projects the states on free atoms' orbitals, made orthogonal by Löwdin's method, and our own script averages over energy, so counts and shares are approximate.", "A shell's centre is the mean energy of the middle 80% of its filled states, over all its element's atoms, and its marks are the means around their 10% and 90% points. Its count includes its share of the bonds, so a formally empty shell has one too.", "In our tests against measurement (in arXiv:1505.05245 and arXiv:2007.11150), r²SCAN put the d states of Zn and Cd 1.6 to 3.2 eV too high.", "Energies are from the Fermi level, and states are counted down to −12 eV, or −17 for Zn 3d, Ga 4s and Ga 4p. A shell may have gaps between its marks, so its centre is a mean and needn't be a level. Weight in a distant band can pull a mark far out, and the centre too.", "Densities of states are of both spins, and are converged to about 5%, except beside narrow peaks and in dips. Those at the Fermi level are averaged over about 0.1 eV, so beside a steep edge they take in its tail.", "The rest of the states lies in shells that aren't named, such as most elements' outer s, or in no orbital, as between the atoms. Most metals' empty p shells aren't projected on, so their neighbours' counts and shares take in part of that weight.", "The empty d shell of Ca is projected on for the shares, and not for the counts.", "The d shell of Ca is wide enough to take in part of the neighbours' states, so its weight at the Fermi level can be too high.", "These states are calculated without spin–orbit coupling, which would split Pt 5d."], "values": {"filled_shells": {"Pt 5d": {"electrons_per_atom": 9.2, "centre_eV": -3.44, "lower_mark_eV": -5.0, "upper_mark_eV": -2.0}, "Zn 3d": {"electrons_per_atom": 10.0, "centre_eV": -7.43, "lower_mark_eV": -7.6, "upper_mark_eV": -7.0}, "Ga 4s": {"electrons_per_atom": 1.3, "centre_eV": -6.59, "lower_mark_eV": -9.4, "upper_mark_eV": -1.8}, "Ga 4p": {"electrons_per_atom": 2.6, "centre_eV": -3.15, "lower_mark_eV": -7.3, "upper_mark_eV": -0.5}}, "states_at_the_fermi_level_per_eV_per_atom": 0.44, "mean_states_per_eV_per_atom_in_ranges_from_the_fermi_level": {"−1.5 to 0 eV": 0.41, "−0.3 to 0 eV": 0.46, "0 to 0.3 eV": 0.42, "0 to 1.5 eV": 0.35}, "shares_at_the_fermi_level_percent": {"Ga 4p": 47, "Ca 3d": 18, "Pt 5d": 13, "Ga 4s": 5, "Zn 3d": 1, "the rest": 17}, "states_at_the_fermi_level_per_eV_per_atom_of_its_element": {"Ca 3d": 0.4, "Pt 5d": 0.28, "Zn 3d": 0.015, "Ga 4s": 0.053, "Ga 4p": 0.51}}, "structure": {"cell": {"a": 4.206, "b": 4.161, "c": 10.877}, "sites": [["Ca", "2a", 0, 0, 0], ["Pt", "2a", 0, 0, 0.3883], ["Zn", "2b", 0, 0.5, 0.7542], ["Ga", "2a", 0, 0, 0.6134], ["Ga", "2b", 0, 0.5, 0.2562]], "relaxed_in": "r²SCAN", "starting_structure": "a calculated one from the Alexandria database"}, "ground_state": {"method": "r²SCAN", "program": "our DFT code", "energy_above_hull_meV_per_atom": 44, "magnetic_order": "none"}, "notes_on_the_results": {"notes": ["Within 1.5 eV of the Fermi level the density of states, per eV and atom and averaged over about 0.1 eV, is highest (0.48) at the lower end of that range. Within 1.5 eV of the Fermi level it is lowest (0.30) at the upper end of that range."]}, "run_times": {"this_property": ["Our DFT code, r²SCAN single point with density of states, 2 runs (5 atoms, 9×9×9 k-mesh, 17×17×17 k-mesh for the density of states): 28 to 29 s each on 16 vCPUs (AMD EPYC).", "Of these, the runs added for the analysis of the shells (methods run: r²SCAN) used 7.7 vCPU-minutes.", "Of these, the runs added for the analysis of the Fermi level (methods run: r²SCAN) used 7.5 vCPU-minutes.", "A calculation may also rest on runs that weren't added for it."]}}